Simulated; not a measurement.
{"formula": "ZrTeSe", "space_group": "P3m1", "property": "optical response and colour of a metal", "method": {"name": "r²SCAN+rVV10", "program": "dft", "known_error": "In our tests on 21 metals, its reflectance near 633 nm missed the measured one by 4 percentage points in the median, but by 19 to 28 in copper, TiN and AuAl₂, and in an earlier test by 38 in VN."}, "notes": ["The spectrum is that of independent particles, without local fields or spin–orbit coupling. The free electrons' damping isn't calculated, but taken as 0.1 eV. The transitions between bands are smeared by 0.1 eV, and their lifetimes, which would smooth peaks and dips, are left out.", "A reflectance is a flat surface's at normal incidence, and the colour is that of its mirror reflection in daylight. They and ε are means over polarisations. The film is free-standing and has that mean ε, and the sunlight is AM1.5G. The sphere is far smaller than the wavelength, and a value for a range is a mean over photon energy. The dip is the lowest clear local minimum from 390 to 750 nm, and its place is only rough.", "Local fields would change ε most for light polarised perpendicular to its layers."], "caution": "Some of these results are doubtful; see the notes after them.", "values": {"unscreened_plasma_energy_of_free_electrons_eV": null, "polarisation_of_plasmon_and_onset": "none, as they are those of the mean ε", "lowest_plasmon_eV": null, "interband_onset_eV": 0.64, "reflectance_percent": {"450 nm": 22, "550 nm": 40, "633 nm": 52, "650 nm": 54}, "permittivity_at_633_nm": {"ε1": -2.8, "ε2": 12}, "dip_in_reflectance": {"wavelength_nm": 450, "reflectance_percent": 22}, "interband_ε2": {"0.5 eV": 0.04, "0.75 eV": 4.6, "1 eV": 8.0, "1.25 eV": 13, "1.5 eV": 25, "2 eV": 10, "3 eV": 4.3, "5 eV": 11}, "plasmonic_quality_−ε1/ε2_at_633_nm": 0.24, "colour_CIELAB": {"L*": 70, "a*": 7, "b*": 25, "C*": 26}, "sunlight_absorbed_by_an_opaque_piece_percent": 58, "daylight_through_a_10_nm_film_percent": 52, "width_of_hyperbolic_range_eV": 0.0, "absorption_of_a_small_sphere_in_water_um2_per_um3": {"400 to 700 nm": 18, "700 to 1350 nm": 2.6}, "mean_interband_ε2_from_800_to_2500_nm": 10}, "structure": {"cell": {"a": 3.892, "c": 6.49}, "sites": [["Zr", "1a", 0, 0, 0], ["Te", "1b", "1/3", "2/3", 0.2857], ["Se", "1c", "2/3", "1/3", 0.7734]], "relaxed_in": "r²SCAN+rVV10", "starting_structure": "a calculated one, made by putting other elements into a structure from the Materials Project or the Crystallography Open Database and relaxing it with the learned potential PET-OMat"}, "ground_state": {"method": "r²SCAN+rVV10", "program": "dft", "energy_above_hull_meV_per_atom": 3, "magnetic_order": "none"}, "notes_on_the_results": {"notes": ["In this method it is a semimetal, whose few free carriers depend on how the Fermi level is smeared. Their plasma energy comes out about 0.5 eV (0.6 across c and 0.2 along c), which is too rough to count as a value, and the plasmon gets none either.", "Up to 8 eV, the mean ε₂ of the transitions between bands has local peaks of 26 at 1.6 eV, 11 at 5.2 eV and 6.2 at 6.8 eV. It first reaches 1 at 0.64 eV.", "At 633 nm, by axis, ε is −8.2 + 14i across c and 8.2 + 7.8i along c. Depending on the polarisation, it reflects 62% across c and 33% along c, a contrast of 30 points by the unrounded values.", "Between 0.5 and 5 eV, a small sphere of it in water absorbs with its most prominent peak at 2.33 eV, where its cross-section for each volume is 29 μm² per μm³ and ε is −1.3 + 5.7i for the polarisation that absorbs most. By 5 eV that cross-section has risen further, to 35. The sphere's plasmon needs ε₁ near −3.5 and a small ε₂.", "From 1.70 eV to 2.43 eV, ε₁ is negative for one polarisation and positive for another, and that is the widest of several such stretches. But to count as hyperbolic it has to be larger in size than ε₂ in both, and no such range is 0.05 eV wide. Within that stretch it comes nearest at 2.00 eV, where ε is −7.2 + 12i across c and 7.9 + 7.6i along c.", "The remaining notes are on the crystal's structure and ground state.", "The ground state's bands, in r²SCAN+rVV10, touch or overlap only slightly, and that functional can close a real gap.", "Spin–orbit coupling takes the ground state's density of states at the Fermi level from 0.06 to 0.12 per eV per atom."]}, "run_times": {"this_property": ["r²SCAN+rVV10 single point with independent-particle optics (3 atoms, 847 k-points, 29 empty bands, k·p interpolation between the k-points): 12 min on 4 vCPUs (AMD EPYC)."]}}